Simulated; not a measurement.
{"formula": "Li2CoCl4", "space_group": "P2/m", "property": "relaxed structure and formation energy", "method": {"name": "r²SCAN+U (U = 2.3 eV on Co)", "program": "dft", "known_error": "On oxides and halides with a U in our tests, it missed measured formation enthalpies by 0.03 eV per atom and volumes by 1% on average. Its competing phases and elements may have used any of our builds. Put on one zero, their energies agreed within 0.13 meV per atom in nine of ten, but about one magnetic run in fifty ended in another state."}, "notes": ["A learned potential took the relaxation's first steps, and DFT finished it. No distortion of lower symmetry was looked for, except any that an order of spins or orbitals brings, so the crystal may be unstable against one.", "The hull is built from a list of measured and predicted phases of these elements, in the same method. Most of those were relaxed by a learned potential and then loosely by DFT, which in a few left the potential's cell as it was.", "The energies of the metals with a U, and of O₂, F₂ and Cl₂, each have a shift that is fitted to measured formation enthalpies.", "A label such as Li1 counts that element's sites, in the structure's order.", "The formation energy is relative to bcc Li, Co's fitted energy and Cl₂'s fitted energy.", "Its gap is called direct or indirect in the zone of the magnetic cell, which is twice as large as the crystal's primitive cell and folds its bands.", "In our tests on five chlorides and bromides, the gap in r²SCAN with a U was up to 1.5 eV too narrow.", "r²SCAN+U can choose the wrong magnetic order, or give one to a crystal that really has none.", "With a U, an order of the d orbitals can distort a crystal far more than it really does."], "caution": "Some of these results are doubtful; see the notes after them.", "structure": {"cell": {"a": 6.261, "b": 3.597, "c": 6.296, "beta": 109.55}, "sites": [["Li", "1a", 0, 0, 0], ["Li", "1g", 0.5, 0, 0.5], ["Co", "1e", 0.5, 0.5, 0], ["Cl", "2m", 0.2692, 0, 0.7669], ["Cl", "2n", 0.2608, 0.5, 0.2391]], "relaxed_in": "r²SCAN+U (U = 2.3 eV on Co)", "before_relaxation": {"source": "a calculated one from the Materials Project", "space_group": "Cmmm", "cell": {"a": 7.238, "b": 9.831, "c": 3.589}, "sites": [["Li", "4e", 0.25, 0.25, 0], ["Co", "2c", 0.5, 0, 0.5], ["Cl", "4g", 0.2713, 0, 0], ["Cl", "4j", 0, 0.2665, 0.5]]}}, "values": {"formation_energy_eV_per_atom": -1.637, "energy_above_hull_meV_per_atom": 0, "band_gap_eV": 3.28, "gap_is_direct": false, "least_direct_gap_eV": 3.32, "density_g_per_cm3": 2.67, "volume_Å3_per_atom": 19.09, "magnetic_order": "antiferromagnetic", "kind_of_order_is_decided_in_this_method": true, "net_moment_μB_per_formula_unit": 0.0, "dimensions_of_bonding": 3, "is_polar": false, "nearest_neighbours_Å": {"Co–Cl": 2.45, "Li–Cl": 2.55}, "neighbours": {"Li1": "6 Cl (4 at 2.55 and 2 at 2.58 Å) [LiCl₆ octahedron, angles 86 to 94°]", "Li2": "6 Cl at 2.56 Å [LiCl₆ octahedron, angles 85 to 95°]", "Co": "6 Cl (2 at 2.45 and 4 at 2.46 Å) [CoCl₆ octahedron, angles 86 to 94°]", "Cl1": "2 Co at 2.46 Å and 2 Li at 2.56 and 2.58 Å", "Cl2": "1 Co at 2.45 Å and 4 Li (2 at 2.55 and 2 at 2.56 Å)"}, "shortest_distances_of_other_pairs_Å": {"Li–Li": 3.6, "Co–Co": 3.6, "Li–Co": 3.61}, "lowest_mixture_of_other_formulas": [{"formula": "Li6CoCl8", "space_group": "Fm-3m", "share_of_atoms": 0.714, "formation_energy_eV_per_atom": -1.862, "structure_is_from": "the Materials Project"}, {"formula": "CoCl2", "space_group": "R-3m", "share_of_atoms": 0.286, "formation_energy_eV_per_atom": -1.074, "structure_is_from": "the Materials Project"}], "energy_above_that_mixture_meV_per_atom": 0}, "measured": ["The measured magnetic order is antiferromagnetic, with ferromagnetic chains coupled antiferromagnetically, at 3.5 K, by neutron diffraction, on a powder (Riedel et al., arXiv:2307.06899, 2023).", "The measured ordered moment of its Co atoms is 2.19 μB, in a crystal that orders only below 7 K, at 3.5 K, by neutron diffraction, on a powder (Riedel et al., arXiv:2307.06899, 2023).", "The measured Néel temperature is 6.8 K, by magnetic susceptibility, on a powder (Riedel et al., arXiv:2307.06899, 2023).", "A real order can be non-collinear, or repeat over a longer distance than any of the few arrangements that are calculated.", "An ordered moment that is measured by neutrons includes the orbital part, and in an antiferromagnet is lowered by zero-point fluctuations of the spins, while a calculated one is the spin within a sphere.", "Measured on Li2CoCl4 (Cmmm): saturation moment per atom 0.34 μB (powder, in a saturating field, 2.5 K, SQUID magnetisation at 70 kOe)."], "notes_on_the_results": {"notes": ["The crystal's structure is within 0.1 Å of space group Cmmm.", "The crystal's relaxation began in space group Cmmm with 7 atoms in the primitive cell, and didn't keep that symmetry.", "Through its 6 Cl, each Li shares edges with 4 Li and 4 Co, and corners with 6 Li (Li–Cl–Li 174 to 175°). Through its 6 Cl, Co shares edges with 8 Li and 2 Co.", "Another structure of this formula, one built by analogy with a form of Na₂CoCl₄, in space group Pnma, lies 24 meV per atom above the crystal.", "Occupations of the d shells' natural orbitals, out of 1 for each spin, with U = 2.3 eV on Co: Co, majority 1.00 × 5 and minority 1.00, 0.99, 0.14, 0.13, 0.03.", "The electrons with a U may settle in several states, and this is the lowest that a search found in this cell. The orbitals with a U have less symmetry than the starting structure, and the atoms were free to follow."]}, "run_times": {"relaxation_and_ground_state": ["r²SCAN+U single point (7 atoms, 80 k-points, spin-polarised): 13 s on 4 vCPUs (AMD EPYC).", "r²SCAN+U search for the lowest filling of the orbitals, 4 runs (spin-polarised, light settings): from 8 s (14 atoms, 8 k-points) to 64 s (7 atoms, 16 k-points) on 4 vCPUs (AMD EPYC), summing to 2.5 min.", "r²SCAN+U single point, 20 runs: from 5 s (7 atoms, 48 k-points, light settings) to 18 s (7 atoms, 80 k-points, spin-polarised) on 4 vCPUs (AMD EPYC), summing to 3.3 min.", "r²SCAN+U relaxation (7 atoms, 80 k-points, spin-polarised, 6 steps): 13 s on 4 vCPUs (AMD EPYC).", "r²SCAN+U relaxation, 6 runs (spin-polarised): from 6 s (7 atoms, 80 k-points, 2 steps) to 15 s (7 atoms, 288 k-points, 2 steps) on 16 vCPUs (AMD EPYC), summing to 60 s.", "r²SCAN+U single point with band energies, 2 runs (14 atoms, 144 k-points, spin-polarised): 9 s (bands at 31 k-points) and 16 s (bands at 82 k-points) on 16 vCPUs (AMD EPYC).", "Together these used 48 vCPU-minutes."]}}